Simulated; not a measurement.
{"formula": "RuSbTe", "space_group": "Pmn2_1", "property": "plasma frequency and Fermi velocity", "method": {"name": "r²SCAN", "program": "The DFT code and BoltzTraP2 26.3.1", "known_error": "In our tests on 28 metals, its plasma frequencies missed the measured ones by 13% in the median and were mostly too high, most of all in the magnets Fe and FeSn, at 1.7 and 2.6 times the measured."}, "notes": ["BoltzTraP2 interpolated the bands from 252 irreducible k-points. The sums over the Fermi surface are at 300 K, without spin–orbit coupling. The plasma frequency is Drude's, unscreened. All electrons are taken to have one mean free path λ, which isn't calculated. Correlations that make electrons heavier are left out."], "caution": "The crystal's structure or ground state is in some doubt; see the notes after the results.", "structure": {"cell": {"a": 3.676, "b": 5.626, "c": 6.557}, "sites": [["Ru", "2a", 0, 0.2448, 0], ["Sb", "2a", 0, 0.4564, 0.3541], ["Te", "2a", 0, 0.0531, 0.6325]], "relaxed_in": "r²SCAN", "starting_structure": "a calculated one from the Open Quantum Materials Database"}, "values": {"plasma_frequency_eV": 2.82, "rms_fermi_velocity_1e5_m_per_s": 3.83, "resistivity_times_mean_free_path_1e-16_ohm_m2": 24.2, "lowest_plasma_frequency_eV": 2.33, "highest_plasma_frequency_eV": 3.14, "resistivity_times_mean_free_path_along_best_axis_1e-16_ohm_m2": 18.2, "resistivity_times_mean_free_path_along_worst_axis_1e-16_ohm_m2": 37.7}, "ground_state": {"method": "r²SCAN", "program": "dft", "energy_above_hull_meV_per_atom": 94, "magnetic_order": "none"}, "notes_on_the_results": {"notes": ["The plasma frequency is 3.14 eV along a, 2.93 along c and 2.33 along b, with a root mean square of 2.82. On their own k-mesh, these sums have 0.47 states per eV and atom at the Fermi level.", "The resistivity times λ is 18.2 × 10⁻¹⁶ Ω m² along a, 23.7 along c and 37.7 along b, with a harmonic mean of 24.2.", "The remaining notes are on the crystal's structure and ground state.", "The crystal lies 94 meV per atom above another structure of this formula, one from our own calculations in space group P2_1/c.", "Another structure of this formula, one from the Materials Project in space group P2_1/c, lies 76 meV per atom below the crystal."]}, "run_times": {"this_property": ["r²SCAN single point with band energies (6 atoms, 320 k-points, bands at 105 k-points): 26 s on 4 vCPUs (Intel Xeon).", "r²SCAN single point with band energies, 2 runs (6 atoms, 320 k-points): 6 s (bands at 252 k-points) and 9 s (bands at 320 k-points) on 16 vCPUs.", "BoltzTraP2, band interpolation and Boltzmann transport, 2 runs (6 atoms, 2 bands): 4 s (105 irreducible k-points) and 4 s (252 irreducible k-points) on 4 vCPUs (AMD EPYC).", "Together these used 6.3 vCPU-minutes."]}}